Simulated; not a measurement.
{"material": "amorphous Ta₅₈Pb₄₂ oxide", "family": "optical oxide films and glasses", "design": {"base": "Ta", "second": "Pb", "second_percent": 42, "third": null, "third_percent": 0, "fourth": null, "fourth_percent": 0}, "nominal_atomic_percent": {"O": 65.16, "Pb": 14.63, "Ta": 20.21}, "method": "One cell of this glass, which learned potentials quenched from the melt and DFT then relaxed. One cell's values scatter about the glass's. Springs kept the hot anions from pairing. So fast a quench leaves more disorder than a real glass has, and the composition may really crystallise or unmix. VASP then calculated the cells in r²SCAN+rVV10 at one k-point, without spin. A learned potential proposes how the ions follow a strain or a field, and directions in which it slides are pinned. That can leave one cell's modulus a fifth too high. The moduli are Voigt's averages, an upper bound. Neighbours are counted within 1.32 times the cation's usual distance to its three nearest anions, and their means are over the cations. The mean bond length averages each kind of bond's median. The formation energy is from the elements' crystals and molecules, with no correction. The electrons' responses are plain r²SCAN's. The spectrum is of independent electrons on a finer mesh, with the empty bands raised by HSE06's shift. Tauc's line is fitted where α is 30,000 to 200,000 per cm, and no gap is given where it ends well below the cells' lowest transitions. The index is at 633 nm, from ε∞ in a finite field, with that spectrum's dispersion.", "check_against_measurements": {"summary": "Against measurements on dense films and bulk glasses of oxides and oxynitrides, this method's mean error, and its root-mean-square error in a change, were: density 1% low and 5% (45 cases); Young's modulus 18% low and 21% (29 cases); index 1% high and 3% (34 cases); dielectric constant κ 3% low and 37% (76 cases); Tauc gap 13% low and 23% (31 cases, and 1 with no value). Over amorphous materials of all sorts, they were 1% high and 2% for 50 bond lengths, and 1% high and 13% for 53 coordination numbers. No formation energy or thermal conductivity was compared.", "properties": {"density": {"bar": "met", "least_change_taken_as_resolved": "12%"}, "Young's modulus": {"bar": "missed, with an error in a change of 21% (23% among films), against a bar of 11% and 64% for predicting no change", "least_change_taken_as_resolved": "26%"}, "refractive index": {"bar": "missed, with an error in a change of 4.1% among films, against a bar of 3.5% and 19% for predicting no change", "least_change_taken_as_resolved": "7%"}, "dielectric constant κ": {"bar": "missed, with an error in a change of 37% (45% among films), against a bar of 15% and 90% for predicting no change", "least_change_taken_as_resolved": "57%"}, "Tauc gap": {"bar": "missed, with an error in a change of 23%, against a bar of 9% and 39% for predicting no change", "least_change_taken_as_resolved": "26%"}, "mean bond length": {"bar": "missed, with an error in a change of 2.7% among films, against a bar of 2% and 22% for predicting no change", "least_change_taken_as_resolved": "4%"}, "mean coordination number": {"bar": "missed, with an error in a change of 13% (15% among films), against a bar of 10% and 69% for predicting no change", "least_change_taken_as_resolved": "17%"}}}, "atoms_in_the_cell": {"O": 65, "Pb": 15, "Ta": 20}, "density_g_per_cm3": 8.022, "youngs_modulus_gpa": 50.22, "mean_coordination": 5.6, "mean_bond_length_angstrom": 2.203, "formation_energy_ev_per_atom": -2.525, "bulk_modulus_gpa": 42.219, "shear_modulus_gpa": 19.289, "failures": [], "structure_from_the_learned_potential": {"cubic_cell_side_angstrom": 11.89, "positions_angstrom": {"O": [[5.459, 2.722, 1.483], [0.76, 3.242, 5.825], [11.11, 7.879, 8.862], [1.78, 3.987, 10.873], [10.446, 3.151, 11.14], [4.897, 0.382, 5.33], [3.61, 2.014, 11.465], [6.469, 1.026, 11.216], [11.459, 6.513, 1.26], [8.042, 10.338, 9.402], [4.774, 7.253, 3.383], [0.202, 5.632, 4.223], [5.423, 7.614, 7.82], [6.893, 5.947, 1.984], [10.855, 10.841, 9.455], [7.002, 9.12, 6.436], [9.192, 0.645, 6.301], [2.668, 10.56, 4.198], [5.257, 3.113, 9.603], [3.515, 5.539, 8.979], [8.957, 3.937, 8.473], [3.87, 10.387, 7.08], [0.382, 0.655, 7.587], [7.429, 6.529, 4.74], [10.985, 11.413, 0.344], [4.741, 5.49, 6.468], [4.466, 4.48, 11.569], [5.162, 9.612, 4.45], [5.244, 9.499, 9.547], [3.364, 3.151, 6.585], [3.191, 7.854, 5.76], [8.184, 7.989, 8.634], [2.197, 0.854, 5.796], [0.202, 3.091, 8.264], [6.994, 2.568, 6.815], [11.189, 3.566, 2.205], [9.729, 0.486, 3.182], [9.551, 1.188, 8.601], [3.988, 2.536, 4.038], [7.603, 3.528, 11.537], [3.798, 9.306, 1.835], [2.853, 5.19, 4.358], [7.46, 11.337, 4.698], [1.933, 7.789, 3.502], [6.339, 11.176, 7.58], [9.576, 9.537, 4.195], [8.153, 3.357, 2.884], [0.24, 7.983, 5.678], [2.665, 2.305, 8.897], [11.183, 11.408, 5.543], [2.832, 8.252, 8.632], [9.939, 9.93, 7.339], [9.628, 8.739, 11.152], [9.755, 3.349, 5.924], [0.513, 9.215, 11.375], [1.843, 10.883, 9.326], [4.128, 11.859, 9.612], [1.882, 1.331, 3.003], [0.664, 1.296, 10.419], [4.446, 0.24, 2.598], [11.482, 5.132, 9.745], [5.936, 4.234, 4.324], [1.919, 6.013, 6.872], [9.396, 5.76, 3.197], [2.12, 11.565, 11.795]], "Pb": [[10.846, 8.889, 1.16], [6.298, 1.864, 3.47], [9.818, 8.095, 5.872], [0.892, 7.095, 10.104], [6.927, 6.069, 6.923], [1.45, 10.277, 6.106], [5.162, 1.494, 7.738], [9.429, 2.266, 1.35], [9.085, 4.979, 10.468], [6.784, 8.065, 3.089], [11.214, 4.806, 7.02], [8.608, 0.272, 10.61], [4.468, 11.021, 0.672], [11.808, 1.925, 4.026], [3.251, 3.229, 1.705]], "Ta": [[3.541, 10.077, 8.821], [8.774, 2.521, 7.24], [3.584, 4.016, 10.031], [3.63, 8.68, 3.541], [1.539, 6.792, 5.102], [5.94, 2.772, 11.516], [7.488, 5.062, 3.411], [0.128, 3.351, 10.154], [4.123, 4.16, 5.133], [3.242, 0.516, 4.012], [5.996, 10.743, 5.688], [6.741, 9.343, 8.332], [1.66, 2.198, 7.04], [9.439, 11.344, 4.633], [3.651, 6.888, 7.436], [0.323, 11.032, 10.968], [9.719, 9.009, 9.334], [10.578, 11.758, 7.538], [2.635, 0.882, 10.347], [11.095, 5.38, 2.652]]}}, "structure_relaxed_by_dft": {"cubic_cell_side_angstrom": 11.715, "positions_angstrom": {"O": [[5.383, 2.78, 1.584], [0.876, 3.221, 5.664], [11.031, 7.731, 8.796], [1.72, 3.955, 10.836], [10.254, 3.135, 10.97], [4.875, 0.325, 5.287], [3.603, 2.042, 11.342], [6.341, 1.002, 11.241], [11.553, 6.42, 0.967], [7.907, 10.094, 9.47], [4.695, 7.032, 3.358], [11.707, 5.621, 4.071], [5.262, 7.498, 7.865], [6.632, 5.791, 1.688], [10.699, 10.678, 9.34], [6.858, 8.77, 6.407], [9.114, 0.702, 6.091], [2.589, 10.325, 4.131], [5.214, 3.126, 9.522], [3.39, 5.487, 8.871], [8.84, 3.964, 8.289], [3.995, 10.143, 7.004], [0.348, 0.692, 7.47], [7.476, 6.513, 4.358], [10.734, 11.262, 0.376], [4.64, 5.519, 6.312], [4.394, 4.504, 11.505], [5.087, 9.376, 4.38], [5.137, 9.346, 9.594], [3.429, 3.128, 6.563], [3.054, 7.753, 5.65], [8.08, 7.783, 8.601], [2.273, 0.78, 5.823], [0.191, 3.11, 8.116], [6.899, 2.619, 6.522], [11.144, 3.507, 2.042], [9.578, 0.351, 3.029], [9.329, 1.182, 8.418], [3.92, 2.468, 4.03], [7.544, 3.491, 11.44], [3.827, 9.094, 1.766], [2.715, 5.07, 4.235], [7.362, 11.031, 4.653], [1.84, 7.6, 3.35], [6.406, 10.926, 7.531], [9.447, 9.269, 4.025], [8.132, 3.299, 2.886], [0.197, 7.907, 5.568], [2.601, 2.344, 8.836], [11.028, 11.104, 5.47], [2.678, 8.177, 8.523], [9.678, 9.751, 7.274], [9.559, 8.532, 11.09], [9.71, 3.387, 5.764], [0.595, 9.123, 11.317], [1.842, 10.804, 9.242], [4.124, 0.018, 9.457], [1.763, 1.295, 3.058], [0.619, 1.293, 10.289], [4.395, 0.228, 2.587], [11.288, 5.091, 9.599], [5.844, 4.239, 4.201], [1.805, 5.889, 6.754], [9.212, 5.727, 2.536], [2.081, 11.487, 0.01]], "Pb": [[10.729, 8.8, 1.272], [6.253, 1.774, 3.526], [9.621, 7.907, 5.752], [0.911, 6.917, 10.265], [6.836, 6.193, 6.624], [1.41, 9.994, 6.086], [5.149, 1.519, 7.58], [9.299, 2.181, 1.28], [8.915, 5.012, 10.316], [6.598, 7.932, 2.668], [10.989, 4.961, 7.141], [8.471, 0.297, 10.482], [4.511, 10.875, 0.652], [11.475, 2.034, 4.02], [3.126, 3.244, 1.772]], "Ta": [[3.523, 9.92, 8.74], [8.67, 2.552, 7.021], [3.53, 3.994, 9.97], [3.545, 8.479, 3.467], [1.426, 6.622, 4.962], [5.854, 2.78, 11.452], [7.346, 5.006, 3.14], [0.126, 3.277, 10.029], [4.064, 4.134, 5.039], [3.151, 0.476, 3.994], [5.885, 10.456, 5.665], [6.63, 9.137, 8.339], [1.658, 2.198, 6.946], [9.308, 11.078, 4.502], [3.515, 6.806, 7.359], [0.317, 10.91, 10.872], [9.622, 8.824, 9.267], [10.394, 11.57, 7.412], [2.623, 0.886, 10.223], [10.981, 5.34, 2.35]]}}, "run_times": ["melt and quench on the learned potential PET-MAD-S 1.6, 6 runs (98 to 100 atoms): 4,216 to 4,861 s each on 4 vCPUs (Intel Xeon).", "r²SCAN+rVV10 relaxation in VASP, 6 runs (98 to 100 atoms): 735 to 2,978 s each on 16 vCPUs (AMD EPYC, Intel Xeon).", "r²SCAN response to a field in VASP, 4 runs (98 to 100 atoms): 1,549 to 3,032 s each on 16 vCPUs (AMD EPYC, Intel Xeon).", "r²SCAN response to a field in VASP (again, by damped steps, as the Born charges had missed their sum rule), 3 runs (98 to 100 atoms): 2,818 to 3,633 s each on 16 vCPUs (AMD EPYC, Intel Xeon).", "r²SCAN+rVV10 force constants in VASP, 4 runs (98 to 100 atoms): 520 to 1,569 s each on 16 vCPUs (AMD EPYC, Intel Xeon).", "r²SCAN+rVV10 elastic constants in VASP, 6 runs (98 to 100 atoms): 946 to 1,973 s each on 16 vCPUs (AMD EPYC, Intel Xeon).", "HSE06 levels in VASP, 4 runs (98 to 100 atoms): 266 to 353 s each on 16 vCPUs (AMD EPYC, Intel Xeon).", "r²SCAN optical spectrum in VASP, 4 runs (98 to 100 atoms): 667 to 1,226 s each on 16 vCPUs (AMD EPYC, Intel Xeon).", "r²SCAN response to a field in VASP (again, by damped steps, as the Born charges had missed their sum rule), with no result: 3,045 s on 16 vCPUs (Intel Xeon)."]}